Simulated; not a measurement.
{"formula": "Ca2Ni4Ge3P", "space_group": "P4mm", "property": "plasma frequency and Fermi velocity", "method": {"name": "r²SCAN", "program": "The DFT code and BoltzTraP2 26.3.1", "known_error": "In our tests on 28 metals, its plasma frequencies missed the measured ones by 13% in the median and were mostly too high, most of all in the magnets Fe and FeSn, at 1.7 and 2.6 times the measured."}, "notes": ["BoltzTraP2 interpolated the bands from 315 irreducible k-points. The sums over the Fermi surface are at 300 K, without spin–orbit coupling. The plasma frequency is Drude's, unscreened. All electrons are taken to have one mean free path λ, which isn't calculated. Correlations that make electrons heavier are left out."], "values": {"plasma_frequency_eV": 4.65, "rms_fermi_velocity_1e5_m_per_s": 4.72, "resistivity_times_mean_free_path_1e-16_ohm_m2": 11.4, "lowest_plasma_frequency_eV": 4.52, "highest_plasma_frequency_eV": 4.71, "resistivity_times_mean_free_path_along_best_axis_1e-16_ohm_m2": 10.3, "resistivity_times_mean_free_path_along_worst_axis_1e-16_ohm_m2": 14.5}, "structure": {"cell": {"a": 4.003, "c": 9.852}, "sites": [["Ca", "1a", 0, 0, 0], ["Ca", "1b", 0.5, 0.5, 0.4926], ["Ni", "2c", 0.5, 0, 0.2351], ["Ni", "2c", 0.5, 0, 0.7493], ["Ge", "1a", 0, 0, 0.3615], ["Ge", "1a", 0, 0, 0.6268], ["Ge", "1b", 0.5, 0.5, 0.8716], ["P", "1b", 0.5, 0.5, 0.1295]], "relaxed_in": "r²SCAN", "starting_structure": "a calculated one, made by putting other elements into a structure from the Materials Project or the Crystallography Open Database and relaxing it with the learned potential PET-OMat"}, "ground_state": {"method": "r²SCAN", "program": "dft", "energy_above_hull_meV_per_atom": 1, "magnetic_order": "none"}, "notes_on_the_results": {"notes": ["The plasma frequency is 4.71 eV in the ab plane and 4.52 along c, with a root mean square of 4.65. On their own k-mesh, these sums have 0.59 states per eV and atom at the Fermi level.", "The resistivity times λ is 10.3 × 10⁻¹⁶ Ω m² in the ab plane and 14.5 along c, with a harmonic mean of 11.4."]}, "run_times": {"this_property": ["r²SCAN single point with band energies (10 atoms, 294 k-points, bands at 56 k-points): 30 s on 4 vCPUs (AMD EPYC).", "r²SCAN single point with band energies, 4 runs (10 atoms, 294 k-points): from 19 s (bands at 135 k-points) to 24 s (bands at 320 k-points) on 16 vCPUs (AMD EPYC), summing to 81 s.", "BoltzTraP2, band interpolation and Boltzmann transport, 3 runs (10 atoms, 7 bands): from 4 s (56 irreducible k-points) to 6 s (315 irreducible k-points) on 4 vCPUs (Intel Xeon), summing to 15 s.", "Together these used 25 vCPU-minutes."]}}